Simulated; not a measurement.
{"formula": "Na2Ba2UO2S4", "space_group": "P-1", "property": "point defect", "of": {"defect": "N on S's site", "site": ["S", "2i", 0.1016, 0.1988, 0.6177]}, "method": {"name": "r²SCAN supercell at one k-point, searched from several starting structures in PBEsol, relaxed in VASP, given its energies by single points in our DFT code, corrected for its size, and set against HSE06's band edges", "program": "VASP 6.6.1 for the supercells' structures, with our DFT code for their energies, our DFT code for the band edges and the permittivity, and pydefect 0.10.1 for the correction", "known_error": "Twenty-four acceptors' levels were 0.26 eV from measured ones on average, and mostly too deep; formation energies were 0.5 eV off for Schottky and Frenkel pairs, nearly all in halides, and a like calculation of neutral oxygen vacancies was 0.8 eV off. All those tests but the oxygen vacancies' had VASP's energies for the supercells, and not our DFT code's. The cells weren't relaxed again in our DFT code, which would usually change the energies only slightly. A capture's relaxation and emission peak are more sensitive to that."}, "notes": ["N₂ and O₂ are taken as no richer than at 1000 K and 1 bar, and all else is at 0 K.", "The remaining notes are on the crystal's structure and ground state.", "The gap in r²SCAN is typically 20 to 30% too narrow, by our tests."], "caution": "Some of these results are doubtful; see the notes after them.", "values": {"host_band_gap_eV": 2.56, "stable_charges": null, "transition_levels": [{"charges": "+1/0", "above_valence_band_eV": null, "below_conduction_band_eV": null}, {"charges": "0/-1", "above_valence_band_eV": null, "below_conduction_band_eV": null}], "formation_energy_with_fermi_level_at_valence_band_top_eV": {"+1": null, "0": 3.83, "-1": 4.67}, "formation_energy_with_fermi_level_in_mid_gap_eV": 3.39, "growth_for_these_energies": {"favours_the_defect": "most", "chemical_potentials_from_elements_at_0_K_eV": {"N": -1.03, "S": -0.96}, "in_equilibrium_with": ["N₂ gas at 1000 K and 1 bar", "solid BaS from the Materials Project", "solid Na₂S from the Materials Project", "solid NaUO₃ from the Materials Project", "solid NaBa₃US₆ (structure by analogy)"]}, "unpaired_electrons": {"+1": null, "0": 1, "-1": 0}, "capture_of_a_carrier": {"charge_before": 0, "captures": "electron", "zero_phonon_line_eV": 1.72, "relaxation_energy_eV": 0.59, "mean_phonon_energy_meV": 41, "huang_rhys_factor": null, "classical_barrier_to_nonradiative_capture_eV": null, "emission_peak_if_radiative_eV": 1.12, "emission_width_at_300_K_eV": 0.45}}, "structure": {"cell": {"a": 6.394, "b": 6.744, "c": 6.793, "alpha": 81.21, "beta": 67.13, "gamma": 72.77}, "sites": [["Na", "2i", 0.1291, 0.4063, 0.2104], ["Ba", "2i", 0.4187, 0.8095, 0.3247], ["U", "1a", 0, 0, 0], ["O", "2i", 0.2353, 0.0845, 0.0445], ["S", "2i", 0.1016, 0.1988, 0.6177], ["S", "2i", 0.319, 0.6576, 0.8196]], "relaxed_in": "r²SCAN", "starting_structure": "a measured one from the Crystallography Open Database"}, "ground_state": {"method": "r²SCAN", "program": "our DFT code", "energy_above_hull_meV_per_atom": 0, "magnetic_order": "none"}, "notes_on_the_results": {"notes": ["Those differ slightly, which adds to the error of any difference between the runs, and can by itself fail a check.", "Charges from +1 to −1 were calculated, in a supercell of 55 atoms whose images lie 10.6 Å apart. There, at one mean-value k-point, away from Γ, VASP relaxed ten defect structures with PBEsol, and then, with r²SCAN, the best at each charge that the defect held. A relaxation stops, often at its first step in the second functional, once it is predicted to gain under 4 meV more in the first or 8 meV in the second, and that gain is counted. One that runs out of steps may have up to 50 meV left. The size correction (after Kumagai and Oba) uses a static permittivity of 10.6 to 15.3 by axis. Of two sites it is on the one that is lowest at a charge of −1, by 0.39 eV in PBEsol. Its other charges were started only there, and on another site its levels may differ.", "Aligned by the mean electrostatic potential, HSE06's valence-band top lies 0.34 eV below r²SCAN's, and its conduction-band bottom 0.79 eV above r²SCAN's, whose gap is 1.42 eV with the supercell's settings. These values leave out spin–orbit coupling, which narrows the ground state's gap by 0.07 eV. Unless it is said below, a deep level stays put while those edges move, so its depth changes by that edge's shift.", "The formation energies and levels are from single points in our DFT code with r²SCAN, at the same k-point, on the structures that VASP relaxed: the perfect cell's and the defect's at charges of +1, 0 and −1. The elements' energies are our DFT code's too, as the chemical potentials are. The structures, the spins, the orbitals that decide which states count and the relaxation that follows a capture are VASP's. So are r²SCAN's own gap and band edges above, and the energy by which the perfect crystal traps a carrier, which therefore compares only roughly with the energies here.", "At a charge of −1, it has 1 U at 1.96 Å, 1 Na at 2.86 Å and 3 Ba at 2.91 to 3.07 Å, where S had 1 U at 2.67 Å, 2 Na at 2.81 to 2.87 Å and 3 Ba at 3.21 Å (of which 1 Na is now 3.54 Å away), and lies 0.6 Å off the site. At a charge of 0, with one unpaired electron and 84% of the atoms' spin on one N and one U, it has 1 U at 1.99 Å and 3 Ba at 3.04 to 3.20 Å, where S had 1 U at 2.67 Å, 2 Na at 2.81 to 2.87 Å and 3 Ba at 3.21 Å (of which 2 Na are now 3.03 to 3.67 Å away), and lies 0.6 Å off the site. At a charge of +1, with two unpaired electrons and 51% of the atoms' spin on one N and one S, it has 1 U at 1.99 Å and 3 Ba at 3.09 to 3.21 Å, where S had 1 U at 2.67 Å, 2 Na at 2.81 to 2.87 Å and 3 Ba at 3.21 Å (of which 2 Na are now 3.02 to 3.63 Å away), and lies 0.6 Å off the site.", "At a charge of 0 the defect can capture an electron from the conduction-band bottom, which frees 1.72 eV. The atoms then move, by 3.0 amu^½ Å in mass-weighted distance, and give 0.59 eV to phonons, so the emission peaks at 1.12 eV. Of that relaxation, 0.24 eV is the correction for the cell's size, mostly for the ions' polarisation beyond it. The motion and its forces are only those within the cell. By the forces that set off that motion, the phonons' mean energy is 41 meV. That makes the band 0.37 eV wide at half its height in the cold, and 0.45 eV at 300 K. The classical barrier to capture and the Huang–Rhys factor are too sensitive to the small forces that were left on the initial structure to be given. Any error in HSE06's gap passes into these energies. Stiff modes rule the phonons' mean energy, so a Huang–Rhys factor made from it would be a lower bound. The electron is taken from its band's edge, though by this method it first traps itself in this crystal, by 0.49 eV, which would lower the zero-phonon line by as much. In our tests in GaN, this method's emission peaks were 0.15 to 0.9 eV too low.", "Much of the conduction-band bottom lies on U, whose 5f levels r²SCAN misplaces, so the defect's levels are less sure than usual.", "By this method, the last hole at a charge of +1 is bound hardly more deeply, if at all, than one that traps itself in the perfect crystal, which gains 0.33 eV with its self-interaction avoided. So it may belong or pass to the host, and that charge may not be stable. Each charge's spin was chosen at a k-point that splits degenerate levels, and in PBEsol unless another came close there, so a higher one may be the true one. Only the nearest neighbours are listed, so longer bonds may be left out. HSE06 often makes so wide a gap too narrow, by a few tenths of an eV or, in the widest, by over 2 eV, so levels may lie further from one edge or both than is given, and one just inside the true gap may be missed. The edges' error also passes into the formation energies of charged states, and of those with a shallow or localised carrier.", "With two or more holes, this defect may have a lower structure than the search found, since the atoms around it can then bond or move in more ways than were tried. So the values that this is likeliest to change aren't given, and the others are for the structures that were found."]}, "run_times": {"this_property": ["Our DFT code, r²SCAN single point (11 atoms, 36 k-points): 7 s on 4 vCPUs (AMD EPYC).", "Our DFT code, HSE06 single point with band energies (11 atoms, 75 k-points, bands at 4 k-points): 3.0 min on 32 vCPUs (AMD EPYC).", "Our DFT code, r²SCAN single point with band energies (11 atoms, 80 k-points, bands at 4 k-points): 20 s on 4 vCPUs (AMD EPYC).", "Our DFT code, r²SCAN DFPT Γ-point phonons, permittivity and Born charges with their ground state (11 atoms, 120 k-points, 288-point k-mesh for the field's response in a reduced basis, 8×8×8 k-mesh for the sum of the electric susceptibility): 7.3 min on 16 vCPUs (AMD EPYC).", "pydefect, finite-size charge corrections, 12 runs: 2 to 4 s each on 4 vCPUs, summing to 27 s.", "Our DFT code, r²SCAN single point, 3 runs (55 atoms, 1 k-point): from 66 s to 2.8 min (spin-polarised, charged cell) on 4 vCPUs (Intel Xeon), summing to 5.0 min.", "Our DFT code, r²SCAN single point (55 atoms, 1 k-point, spin-polarised): 3.7 min on 16 vCPUs (Intel Xeon).", "Its runs, timed or not, include those on the perfect crystal, and any on an element, but not those behind its hull of competing phases."]}}